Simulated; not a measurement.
{"formula": "Y2Ni2GaAl", "space_group": "Pm", "property": "electric field gradients and quadrupole couplings", "method": {"name": "r²SCAN", "program": "our DFT code", "known_error": "In our tests on 74 crystals, 83 quadrupole couplings of various elements lay typically 10% from the measured ones, and within 25% four times in five, though small ones can be far off."}, "notes": ["The gradients are for atoms at rest. Vzz is the tensor's principal value of largest size. A coupling is the size of eQVzz/h, for the isotope's tabulated quadrupole moment Q (Stone, IAEA, INDC(NDS)-0833, 2021). A site's number counts its element's sites in the structure's order."], "caution": "Some of these results are doubtful; see the notes after them.", "structure": {"cell": {"a": 6.975, "b": 3.826, "c": 12.036, "beta": 90.15}, "sites": [["Y", "1a", 0, 0, 0], ["Y", "1a", 0.0032, 0, 0.4152], ["Y", "1a", 0.1298, 0, 0.7056], ["Y", "1a", 0.4997, 0, 0.9129], ["Y", "1a", 0.5082, 0, 0.5016], ["Y", "1a", 0.6321, 0, 0.2066], ["Ni", "1a", 0.2143, 0, 0.2074], ["Ni", "1a", 0.7141, 0, 0.7074], ["Ni", "1b", 0.2055, 0.5, 0.8757], ["Ni", "1b", 0.2161, 0.5, 0.5379], ["Ni", "1b", 0.7064, 0.5, 0.0375], ["Ni", "1b", 0.7092, 0.5, 0.3733], ["Ga", "1b", 0.4722, 0.5, 0.7071], ["Ga", "1b", 0.8359, 0.5, 0.5873], ["Ga", "1b", 0.9742, 0.5, 0.2079], ["Al", "1b", 0.3279, 0.5, 0.0905], ["Al", "1b", 0.3315, 0.5, 0.3248], ["Al", "1b", 0.8272, 0.5, 0.8223]], "relaxed_in": "r²SCAN", "starting_structure": "a guess, made by putting other elements into another crystal's structure, and relaxing or resizing it with learned potentials"}, "values": {"sites": {"Y1": {"Vzz_1e21_V_per_m2": -2.44, "asymmetry": 0.88}, "Y2": {"Vzz_1e21_V_per_m2": -2.11, "asymmetry": 0.72}, "Y3": {"Vzz_1e21_V_per_m2": 2.05, "asymmetry": 0.86}, "Y4": {"Vzz_1e21_V_per_m2": 2.37, "asymmetry": 0.95}, "Y5": {"Vzz_1e21_V_per_m2": -2.3, "asymmetry": 0.57}, "Y6": {"Vzz_1e21_V_per_m2": -2.15, "asymmetry": 0.86}, "Ni1": {"Vzz_1e21_V_per_m2": 1.68, "asymmetry": 0.31, "isotope": "61Ni", "quadrupole_coupling_size_MHz": 6.58, "highest_NQR_line_MHz": 3.34}, "Ni2": {"Vzz_1e21_V_per_m2": 1.82, "asymmetry": 0.35, "isotope": "61Ni", "quadrupole_coupling_size_MHz": 7.13, "highest_NQR_line_MHz": 3.64}, "Ni3": {"Vzz_1e21_V_per_m2": 6.83, "asymmetry": 0.11, "isotope": "61Ni", "quadrupole_coupling_size_MHz": 26.7, "highest_NQR_line_MHz": 13.4}, "Ni4": {"Vzz_1e21_V_per_m2": 7.2, "asymmetry": 0.06, "isotope": "61Ni", "quadrupole_coupling_size_MHz": 28.2, "highest_NQR_line_MHz": 14.1}, "Ni5": {"Vzz_1e21_V_per_m2": 6.84, "asymmetry": 0.08, "isotope": "61Ni", "quadrupole_coupling_size_MHz": 26.8, "highest_NQR_line_MHz": 13.4}, "Ni6": {"Vzz_1e21_V_per_m2": 7.25, "asymmetry": 0.08, "isotope": "61Ni", "quadrupole_coupling_size_MHz": 28.4, "highest_NQR_line_MHz": 14.2}, "Ga1": {"Vzz_1e21_V_per_m2": 1.8, "asymmetry": 0.25, "isotope": "69Ga", "quadrupole_coupling_size_MHz": 7.43, "highest_NQR_line_MHz": 3.75}, "Ga2": {"Vzz_1e21_V_per_m2": 1.48, "asymmetry": 0.51, "isotope": "69Ga", "quadrupole_coupling_size_MHz": 6.14, "highest_NQR_line_MHz": 3.2}, "Ga3": {"Vzz_1e21_V_per_m2": -0.94, "asymmetry": 0.84, "isotope": "69Ga", "quadrupole_coupling_size_MHz": 3.87, "highest_NQR_line_MHz": 2.15}, "Al1": {"Vzz_1e21_V_per_m2": 0.49, "asymmetry": 0.69, "Vzz_axis": "along a", "isotope": "27Al", "quadrupole_coupling_size_MHz": 1.75, "highest_NQR_line_MHz": 0.487}, "Al2": {"Vzz_1e21_V_per_m2": 0.35, "asymmetry": 0.39, "Vzz_axis": "towards a neighbouring Ni", "isotope": "27Al", "quadrupole_coupling_size_MHz": 1.24, "highest_NQR_line_MHz": 0.361}, "Al3": {"Vzz_1e21_V_per_m2": -0.7, "asymmetry": 0.27, "Vzz_axis": "along b", "isotope": "27Al", "quadrupole_coupling_size_MHz": 2.49, "highest_NQR_line_MHz": 0.736}}}, "ground_state": {"method": "r²SCAN", "program": "our DFT code", "energy_above_hull_meV_per_atom": 20, "magnetic_order": "none"}, "notes_on_the_results": {"notes": ["At Al1, a coarser mesh of k-points changes the gradient by 8%.", "At Al2, a coarser mesh of k-points changes the gradient by 11%.", "By Löwdin's projections, Al1's p orbital along the axis of Vzz holds 0.81 electrons, and the two across it 0.83 each on average; Al2's p orbital along the axis of Vzz holds 0.81 electrons, and the two across it 0.83 each on average; Al3's p orbital along the axis of Vzz holds 0.85 electrons, and the two across it 0.79 each on average. These counts move charge from anions to cations, so they compare only between sites with like neighbours, and to about 0.03 electron. In our tests an imbalance of under 0.2 electron followed the gradient poorly.", "The gradient at Ni1, Ni2, Ni3, Ni4, Ni5 and Ni6 is less sure than the known error says. In our repeats of gradients over 0.3 × 10²¹ V/m² that passed our other checks, our DFT code's and VASP's sizes differed by over a quarter at 17 of 48 sites of Ni and 12 of 44 of Ir, against 4% of all others.", "At Y1, Y2, Y3, Y4, Y5, Y6, Ni1, Ni2, Ni3, Ni4, Ni5, Ni6, Ga1, Ga2 and Ga3, a coarser mesh of k-points may change the gradient by up to a quarter, or by 0.04 × 10²¹ V/m² where it is small.", "Where the asymmetry is near 1, Vzz's sign and axis say little."]}, "run_times": {"this_property": ["Our DFT code, r²SCAN single point with electric field gradients, 2 runs (18 atoms): 58 s (270 k-points) and 1.9 min (576 k-points) on 16 vCPUs (AMD EPYC).", "Our DFT code, r²SCAN single point (18 atoms, 270 k-points): 60 s on 16 vCPUs (AMD EPYC).", "Together these used 62 vCPU-minutes."]}}